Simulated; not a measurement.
{"material": "amorphous Ta₅₄Zr₃₃Bi₁₃ oxide", "family": "optical oxide films and glasses", "design": {"base": "Ta", "second": "Zr", "second_percent": 33, "third": "Bi", "third_percent": 13, "fourth": null, "fourth_percent": 0}, "nominal_atomic_percent": {"Bi": 4.06, "O": 68.8, "Ta": 16.85, "Zr": 10.3}, "method": "One cell of this glass, which learned potentials quenched from the melt and DFT then relaxed. One cell's values scatter about the glass's. Springs kept the hot anions from pairing. So fast a quench leaves more disorder than a real glass has, and the composition may really crystallise or unmix. VASP then calculated the cells in r²SCAN+rVV10 at one k-point, without spin. A cell counts as relaxed if no force is over 0.15 eV/Å. A learned potential proposes how the ions follow a strain or a field, and directions in which it slides are pinned. That can leave one cell's modulus a fifth too high. The moduli are Voigt's averages, an upper bound. Neighbours are counted within 1.32 times the cation's usual distance to its three nearest anions, and their means are over the cations. The mean bond length averages each kind of bond's median. The formation energy is from the elements' crystals and molecules, whose runs had their own cutoff and k-meshes, with no correction. The electrons' responses are plain r²SCAN's. The spectrum is of independent electrons on a finer mesh, with the empty bands raised by HSE06's shift. Tauc's line is fitted where α is 30,000 to 200,000 per cm, and no gap is given where it ends well below the cells' lowest transitions. The index is at 633 nm, from ε∞ in a finite field, with that spectrum's dispersion.", "check_against_measurements": {"summary": "Against measurements on dense films and bulk glasses of oxides and oxynitrides, this method's mean error, and its root-mean-square error in a change, were: density 1% low and 5% (45 cases); Young's modulus 18% low and 21% (29 cases); index 1% high and 3% (34 cases); dielectric constant κ 3% low and 37% (76 cases); Tauc gap 13% low and 23% (31 cases, and 1 with no value). Over amorphous materials of all sorts, they were 1% high and 2% for 50 bond lengths, and 1% high and 13% for 53 coordination numbers. No formation energy or thermal conductivity was compared.", "properties": {"density": {"bar": "met", "least_change_taken_as_resolved": "12%"}, "Young's modulus": {"bar": "missed, with an error in a change of 21% (23% among films), against a bar of 11% and 64% for predicting no change", "least_change_taken_as_resolved": "26%"}, "refractive index": {"bar": "missed, with an error in a change of 4.1% among films, against a bar of 3.5% and 19% for predicting no change", "least_change_taken_as_resolved": "7%"}, "dielectric constant κ": {"bar": "missed, with an error in a change of 37% (45% among films), against a bar of 15% and 90% for predicting no change", "least_change_taken_as_resolved": "57%"}, "Tauc gap": {"bar": "missed, with an error in a change of 23%, against a bar of 9% and 39% for predicting no change", "least_change_taken_as_resolved": "26%"}, "mean bond length": {"bar": "missed, with an error in a change of 2.7% among films, against a bar of 2% and 22% for predicting no change", "least_change_taken_as_resolved": "4%"}, "mean coordination number": {"bar": "missed, with an error in a change of 13% (15% among films), against a bar of 10% and 69% for predicting no change", "least_change_taken_as_resolved": "17%"}}}, "known_limit": "In the comparison with measurements, five of nine films with much La or Zr had a calculated κ of 1.6 to 1.8 times the measured one, though two of LaLuO₃ had a third too little. So a rise in κ that comes from adding either may not be real.", "atoms_in_the_cell": {"Bi": 4, "O": 66, "Ta": 16, "Zr": 10}, "density_g_per_cm3": 7.057, "youngs_modulus_gpa": 95.707, "mean_coordination": 5.833, "mean_bond_length_angstrom": 2.072, "formation_energy_ev_per_atom": -3.054, "bulk_modulus_gpa": 83.715, "shear_modulus_gpa": 36.545, "failures": [], "structure_from_the_learned_potential": {"cubic_cell_side_angstrom": 11.063, "positions_angstrom": {"Bi": [[6.624, 9.526, 4.743], [6.567, 4.493, 5.847], [9.396, 3.509, 8.698], [6.31, 3.736, 10.077]], "O": [[0.143, 7.063, 3.885], [6.316, 8.482, 0.391], [3.362, 9.585, 7.212], [0.377, 0.591, 2.17], [0.096, 10.205, 8.6], [2.264, 10.753, 4.01], [0.077, 7.813, 9.608], [3.527, 9.334, 1.245], [0.687, 3.132, 1.12], [0.037, 2.279, 9.609], [10.435, 10.901, 10.991], [7.339, 1.633, 8.545], [6.419, 7.673, 7.041], [8.079, 0.128, 5.069], [5.42, 9.385, 9.022], [9.221, 5.437, 4.049], [6.799, 10.7, 2.923], [2.882, 4.22, 0.789], [4.142, 0.513, 2.217], [4.35, 4.988, 5.284], [4.57, 10.435, 4.889], [5.828, 2.019, 3.853], [10.156, 6.811, 6.273], [8.258, 10.32, 9.454], [7.606, 2.601, 5.804], [0.999, 0.877, 6.01], [4.141, 6.797, 1.127], [10.571, 10.226, 4.092], [8.753, 2.847, 10.778], [10.787, 6.055, 1.263], [7.951, 5.421, 7.314], [2.887, 8.075, 3.885], [3.915, 6.928, 8.799], [8.931, 0.715, 1.851], [5.542, 3.72, 7.504], [8.776, 7.962, 8.767], [5.77, 5.351, 2.722], [10.529, 3.987, 6.528], [5.721, 5.638, 10.792], [1.058, 8.943, 5.775], [3.816, 3.289, 3.08], [9.842, 5.294, 9.671], [4.849, 1.064, 8.643], [7.638, 3.267, 2.655], [1.513, 4.948, 9.695], [1.644, 5.719, 5.806], [3.95, 3.717, 9.538], [3.821, 1.995, 6.033], [9.734, 1.202, 7.352], [9.537, 8.626, 0.493], [2.276, 1.096, 0.04], [8.75, 8.694, 5.857], [1.889, 2.059, 3.477], [5.552, 2.94, 0.775], [5.771, 8.209, 2.853], [0.999, 9.193, 1.743], [1.971, 6.888, 0.108], [0.585, 4.27, 3.744], [2.238, 2.158, 8.354], [2.568, 5.711, 3.022], [9.924, 1.896, 4.148], [7.944, 6.361, 1.594], [9.236, 8.361, 3.16], [4.004, 7.666, 5.896], [6.081, 0.182, 11.013], [6.733, 10.68, 7.135]], "Ta": [[9.496, 6.547, 2.562], [0.406, 0.933, 4.216], [6.061, 6.968, 1.442], [1.99, 3.826, 2.507], [0.233, 6.182, 10.433], [8.328, 7.278, 7.183], [9.888, 9.362, 9.819], [2.935, 9.411, 5.323], [5.755, 3.52, 2.511], [3.131, 6.217, 4.838], [4.666, 8.241, 7.773], [6.493, 10.994, 9.204], [7.963, 1.05, 6.779], [4.09, 2.468, 7.807], [10.493, 8.447, 4.964], [10.872, 5.191, 5.255]], "Zr": [[3.575, 5.73, 10.493], [0.552, 0.906, 7.958], [10.182, 1.805, 0.548], [3.878, 1.339, 4.098], [5.528, 10.056, 1.478], [2.017, 2.932, 10.355], [7.937, 1.449, 3.469], [2.296, 10.969, 1.613], [10.119, 9.978, 1.882], [2.439, 7.726, 1.871]]}}, "structure_relaxed_by_dft": {"cubic_cell_side_angstrom": 11.028, "positions_angstrom": {"Bi": [[6.584, 9.49, 4.753], [6.544, 4.472, 5.804], [9.435, 3.594, 8.466], [6.598, 3.645, 10.109]], "O": [[0.133, 7.025, 3.893], [6.331, 8.464, 0.376], [3.324, 9.533, 7.19], [0.358, 0.61, 2.153], [0.054, 10.137, 8.552], [2.237, 10.73, 3.973], [0.092, 7.8, 9.57], [3.512, 9.306, 1.201], [0.642, 3.145, 1.114], [11.008, 2.262, 9.563], [10.352, 10.869, 10.959], [7.308, 1.621, 8.56], [6.386, 7.59, 7.035], [8.054, 0.11, 5.077], [5.351, 9.317, 9.032], [9.201, 5.403, 4.075], [6.772, 10.694, 2.943], [2.875, 4.193, 0.762], [4.121, 0.521, 2.213], [4.351, 4.976, 5.261], [4.545, 10.433, 4.878], [5.806, 2.064, 3.878], [10.126, 6.795, 6.262], [8.205, 10.267, 9.379], [7.619, 2.586, 5.791], [1.002, 0.85, 5.991], [4.149, 6.773, 1.106], [10.518, 10.204, 4.075], [8.64, 2.931, 10.838], [10.809, 6.038, 1.278], [8.005, 5.349, 7.268], [2.875, 8.066, 3.83], [3.89, 6.837, 8.733], [8.889, 0.736, 1.862], [5.569, 3.703, 7.491], [8.727, 7.887, 8.793], [5.74, 5.35, 2.744], [10.621, 3.994, 6.595], [5.783, 5.585, 10.793], [1.041, 8.923, 5.746], [3.804, 3.287, 3.043], [9.777, 5.32, 9.619], [4.819, 1.047, 8.644], [7.622, 3.283, 2.663], [1.441, 4.894, 9.622], [1.658, 5.762, 5.77], [3.861, 3.711, 9.46], [3.799, 2.043, 6.022], [9.707, 1.209, 7.314], [9.491, 8.567, 0.519], [2.226, 1.096, 0.026], [8.709, 8.689, 5.905], [1.875, 2.075, 3.478], [5.575, 2.917, 0.747], [5.752, 8.2, 2.829], [0.973, 9.159, 1.73], [2.011, 6.834, 0.036], [0.587, 4.264, 3.749], [2.217, 2.109, 8.32], [2.549, 5.697, 2.98], [9.888, 1.918, 4.169], [7.939, 6.309, 1.605], [9.18, 8.324, 3.198], [4.021, 7.676, 5.832], [6.092, 0.177, 11.008], [6.657, 10.627, 7.111]], "Ta": [[9.492, 6.511, 2.57], [0.4, 0.936, 4.195], [6.067, 6.935, 1.399], [1.98, 3.816, 2.471], [0.236, 6.164, 10.392], [8.3, 7.24, 7.186], [9.828, 9.317, 9.796], [2.91, 9.388, 5.291], [5.74, 3.522, 2.489], [3.151, 6.221, 4.777], [4.631, 8.187, 7.749], [6.418, 10.934, 9.191], [7.92, 1.028, 6.789], [4.086, 2.493, 7.822], [10.422, 8.435, 4.963], [10.872, 5.202, 5.243]], "Zr": [[3.65, 5.652, 10.437], [0.556, 0.871, 7.941], [10.106, 1.834, 0.536], [3.853, 1.36, 4.107], [5.503, 10.014, 1.506], [1.974, 2.933, 10.279], [7.909, 1.463, 3.496], [2.281, 10.933, 1.59], [10.06, 9.954, 1.881], [2.421, 7.687, 1.803]]}}, "run_times": ["melt and quench on the learned potential PET-MAD-S 1.6 (with VASP's single points, to correct its pressure), 6 runs (96 to 103 atoms): 3,167 to 8,136 s each on 4 vCPUs (AMD EPYC, Intel Xeon).", "r²SCAN+rVV10 relaxation in VASP, 6 runs (96 to 103 atoms): 500 to 2,788 s each on 16 vCPUs (AMD EPYC, Intel Xeon).", "r²SCAN response to a field in VASP, 4 runs (96 to 103 atoms): 1,468 to 2,525 s each on 16 vCPUs (AMD EPYC).", "r²SCAN response to a field in VASP (again, by damped steps, as the Born charges had missed their sum rule), 3 runs (96 atoms): 2,017 to 5,275 s each on 16 vCPUs (AMD EPYC, Intel Xeon).", "r²SCAN+rVV10 force constants in VASP, 4 runs (96 to 103 atoms): 464 to 746 s each on 16 vCPUs (AMD EPYC, Intel Xeon).", "r²SCAN+rVV10 elastic constants in VASP, 6 runs (96 to 103 atoms): 983 to 1,824 s each on 16 vCPUs (AMD EPYC, Intel Xeon).", "HSE06 levels in VASP, 4 runs (96 to 103 atoms): 236 to 358 s each on 16 vCPUs (AMD EPYC, Intel Xeon).", "r²SCAN optical spectrum in VASP, 4 runs (96 to 103 atoms): 523 to 936 s each on 16 vCPUs (AMD EPYC)."]}